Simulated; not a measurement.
{"formula": "Rb2LiTlTe2", "space_group": "Ibam", "property": "Bader charges", "method": {"name": "r²SCAN+rVV10, with Bader's analysis of the density", "program": "our DFT code", "known_error": "In our tests on over 100 crystals, our DFT code's and VASP's mean charges of an element differed by 0.01 e in the median, and by about 0.3 e at most, in perchlorates, where our DFT code's match a calculation with all the electrons."}, "notes": ["A Bader charge is not an oxidation state: in a salt it's usually smaller, and in an alloy it also counts how the atoms share the space.", "Our own script averages the atoms' charges, and gives any maximum of the density on a bond between two like atoms of a non-metal or metalloid to those atoms.", "The values leave out spin–orbit coupling.", "The remaining notes are on the crystal's structure and ground state.", "The gap in r²SCAN+rVV10 is typically 20 to 30% too narrow, by our tests.", "With spin–orbit coupling a gap in r²SCAN+rVV10 is usually too narrow, so it needn't be nearer the real one than the gap without."], "values": {"mean_charges_e": {"Rb": 0.77, "Li": 0.88, "Tl": 0.25, "Te": -1.34}, "mean_basin_volumes_Å3": {"Rb": 31.4, "Li": 4.4, "Tl": 31.8, "Te": 59.1}}, "structure": {"cell": {"a": 7.486, "b": 16.228, "c": 7.209}, "sites": [["Rb", "8j", 0.2329, 0.3325, 0], ["Li", "4a", 0, 0, 0.25], ["Tl", "4b", 0.5, 0, 0.25], ["Te", "8j", 0.2046, 0.1073, 0]], "relaxed_in": "r²SCAN+rVV10", "starting_structure": "a calculated one from the Alexandria database"}, "ground_state": {"method": "r²SCAN+rVV10", "program": "our DFT code", "energy_above_hull_meV_per_atom": 46, "magnetic_order": "none"}, "run_times": {"this_property": ["Our DFT code, r²SCAN+rVV10 single point with Bader charges (12 atoms, 96 k-points): 62 s on 4 vCPUs (Intel Xeon)."]}}